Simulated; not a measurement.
{"formula": "Ag2HgIrF8", "space_group": "P2/m", "property": "electric field gradients and quadrupole couplings", "method": {"name": "r²SCAN", "program": "dft", "known_error": "These runs use the DFT code's usual PAW data, as the ground state did."}, "notes": ["The gradients are for atoms at rest. Vzz is the tensor's principal value of largest size. A coupling is the size of eQVzz/h, for the isotope's tabulated quadrupole moment Q (Stone, IAEA, INDC(NDS)-0833, 2021). A site's number counts its element's sites in the structure's order.", "Spin–orbit coupling is left out, which can move the gradients at and beside Hg and Ir. In our tests it moved some heavy elements' by next to nothing, and Bi's in Bi₂Se₃ by over half.", "We haven't compared a gradient at Hg with measurement, so the known error doesn't cover it.", "The gradients are those of the magnetic state, whose order, uneven filling of the orbitals or slight distortion can give a site a gradient or an asymmetry that the structure's symmetry forbids. Where it makes a site's atoms differ, the largest is given. An NQR line leaves out the hyperfine field of that order, which would split it.", "The gradient at Ir depends on how its open d shell is filled, which spin–orbit coupling, left out here, can change. In our tests on four salts of Fe with nearly degenerate d orbitals, the splittings were mostly 1.6 to 3 times too large.", "The remaining notes are on the crystal's structure and ground state.", "The magnetic orders were compared without spin–orbit coupling, which is strong on Ir, and can change which is lowest.", "r²SCAN can choose the wrong magnetic order, or give one to a crystal that really has none."], "caution": "The crystal's structure or ground state is in some doubt; see the notes after the results.", "values": {"sites": {"Ag": {"Vzz_1e21_V_per_m2": 3.47, "asymmetry": 0.05}, "Hg": {"Vzz_1e21_V_per_m2": -39.4, "asymmetry": 0.75, "Vzz_axis": "towards a neighbouring F", "isotope": "201Hg", "quadrupole_coupling_size_MHz": 369, "highest_NQR_line_MHz": 201}, "Ir": {"Vzz_1e21_V_per_m2": -41.0, "asymmetry": 0.28, "isotope": "191Ir", "quadrupole_coupling_size_MHz": 808, "highest_NQR_line_MHz": 409}, "F1": {"Vzz_1e21_V_per_m2": 14.0, "asymmetry": 0.34}, "F2": {"Vzz_1e21_V_per_m2": 15.5, "asymmetry": 0.73}, "F3": {"Vzz_1e21_V_per_m2": 16.2, "asymmetry": 0.14}}}, "structure": {"cell": {"a": 4.664, "b": 7.41, "c": 5.331, "beta": 94.24}, "sites": [["Ag", "2i", 0, 0.2574, 0], ["Hg", "1g", 0.5, 0, 0.5], ["Ir", "1h", 0.5, 0.5, 0.5], ["F", "2m", 0.1406, 0, 0.2514], ["F", "2n", 0.1502, 0.5, 0.2823], ["F", "4o", 0.3771, 0.3014, 0.7115]], "relaxed_in": "r²SCAN", "starting_structure": "a calculated one from the Alexandria database"}, "ground_state": {"method": "r²SCAN", "program": "dft", "energy_above_hull_meV_per_atom": 12, "magnetic_order": "antiferromagnetic"}, "notes_on_the_results": {"notes": ["The gradient at Ir is less sure than the known error says.", "The remaining notes are on the crystal's structure and ground state.", "Without a U, the gap in r²SCAN of a compound with moments on an open d shell can be several times too narrow.", "We don't give the band gap with spin–orbit coupling, which is in doubt."]}, "run_times": {"this_property": ["r²SCAN single point with electric field gradients (24 atoms, 264 k-points, spin-polarised): 54 s on 16 vCPUs (Intel Xeon)."]}}